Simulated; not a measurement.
{"formula": "W2SeS3", "space_group": "P-6m2", "property": "band gap", "method": {"name": "HSE06, without phonons or spin–orbit coupling, but for the values that name the coupling", "program": "dft", "known_error": "In our tests on 150 semiconductors to which it gave 1 to 4 eV, HSE06 missed the measured gap by 0.3 eV on average, and was up to about 1 eV too narrow in ionic ones."}, "notes": ["The change that spin–orbit coupling makes to the gap is from HSE06 made self-consistent with it.", "In our tests on 16 gaps under 4 eV, HSE06 with the coupling was 0.2 eV narrower than measured on average, and it can be 1 eV narrower in an ionic crystal."], "values": {"band_gap_eV": 1.43, "gap_type": "indirect, but nearly direct", "valence_top_at": "Γ", "conduction_bottom_at": "K", "least_direct_gap_eV": 1.44, "least_direct_gap_at": "K", "band_gap_with_spin_orbit_eV": 1.14, "gap_type_with_spin_orbit": "direct, or nearly so", "least_direct_gap_with_spin_orbit_eV": 1.14}, "structure": {"cell": {"a": 3.2, "c": 25.322}, "sites": [["W", "1a", 0, 0, 0], ["W", "1b", 0, 0, 0.5], ["W", "2h", "1/3", "2/3", 0.2457], ["Se", "2h", "1/3", "2/3", 0.4328], ["S", "2g", 0, 0, 0.1844], ["S", "2g", 0, 0, 0.307], ["S", "2h", "1/3", "2/3", 0.0613]], "relaxed_in": "r²SCAN+rVV10", "starting_structure": "a calculated one from the Alexandria database"}, "ground_state": {"method": "r²SCAN+rVV10", "program": "dft", "energy_above_hull_meV_per_atom": 10, "band_gap_eV": 1.07, "band_gap_with_spin_orbit_eV": 0.89, "magnetic_order": "none"}, "notes_on_the_results": {"notes": ["The remaining notes are on the crystal's structure and ground state.", "The crystal's relaxation began in space group P3m1 with 12 atoms in the primitive cell, and ended within 0.03 Å of the higher symmetry of space group P-6m2."]}, "run_times": {"this_property": ["HSE06 single point with band energies, 2 runs (12 atoms, bands at 1 k-point): 14 s (25 k-points) and 55 s (162 k-points) on 16 vCPUs (AMD EPYC).", "HSE06+SOC single point with band energies (12 atoms, 25 k-points, bands at 1 k-point): 2.2 min on 16 vCPUs (AMD EPYC).", "Together these used 53 vCPU-minutes."]}}